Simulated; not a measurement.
{"formula": "Fe2V3Sb(PO4)6", "space_group": "P1", "property": "Mössbauer parameters", "of": {"nucleus": "121Sb"}, "method": {"name": "r²SCAN", "program": "dft", "known_error": "In our tests its isomer shifts missed 16 measured ones by 0.5 mm/s on average, and its quadrupole couplings missed 83 measured ones of various elements, three of them Sb's, by 10% in the median."}, "notes": ["The parameters are for atoms at rest. Velocities are for the γ ray of 37.13 keV. They are calculated without the U, on the structure and in the magnetic order that r²SCAN+U gave. The coupling is eQVzz, for the ground level's tabulated quadrupole moment Q of −543 mb (Stone, IAEA, INDC(NDS)-0833, 2021).", "The hyperfine field rests on the calculated magnetic order, leaves out its orbital and dipolar parts, and isn't given as a value. At Sb in Pd₂MnSb it was 15% too large (Phys. Rev. C 13, OSTI 7362589).", "The isomer shift is against InSb, from the density at the nucleus by a straight line that is fitted to the measured shifts of 16 sites. In our tests that line put InSb itself at +0.47 mm/s, and not at zero. How well it ranks similar crystals hasn't been tested.", "Spin–orbit coupling is left out, which can move the gradients at and beside Sb. In our tests it moved some heavy elements' by next to nothing, and Bi's in Bi₂Se₃ by over half.", "The gradients are those of the magnetic state, whose order, uneven filling of the orbitals or slight distortion can give a site a gradient or an asymmetry that the structure's symmetry forbids.", "The remaining notes are on the crystal's structure and ground state.", "In our tests on oxides, the gap in r²SCAN with a U missed measured ones by 0.5 eV on average, and was about as often too wide as too narrow.", "r²SCAN+U can choose the wrong magnetic order, or give one to a crystal that really has none.", "With a U, an order of the d orbitals can distort a crystal far more than it really does."], "caution": "The crystal's structure or ground state is in some doubt; see the notes after the results.", "structure": {"cell": {"a": 8.454, "b": 8.574, "c": 8.583, "alpha": 119.86, "beta": 119.5, "gamma": 90.09}, "sites": [["Fe", "1a", 0, 0, 0], ["Fe", "1a", 0.4958, 0.5071, 0.0103], ["V", "1a", 0.1444, 0.8586, 0.7174], ["V", "1a", 0.3573, 0.6413, 0.2842], ["V", "1a", 0.8583, 0.1419, 0.281], ["Sb", "1a", 0.6437, 0.3573, 0.7144], ["P", "1a", 0.047, 0.5431, 0.7881], ["P", "1a", 0.2481, 0.0388, 0.4968], ["P", "1a", 0.4549, 0.2468, 0.2043], ["P", "1a", 0.5461, 0.7521, 0.7893], ["P", "1a", 0.7555, 0.9563, 0.5003], ["P", "1a", 0.9592, 0.4594, 0.2095], ["O", "1a", 0.0599, 0.739, 0.8265], ["O", "1a", 0.0922, 0.0639, 0.3249], ["O", "1a", 0.1094, 0.4955, 0.1735], ["O", "1a", 0.1942, 0.0109, 0.6267], ["O", "1a", 0.2405, 0.555, 0.9643], ["O", "1a", 0.2568, 0.0919, 0.0368], ["O", "1a", 0.317, 0.8878, 0.3842], ["O", "1a", 0.3896, 0.811, 0.8192], ["O", "1a", 0.4153, 0.2413, 0.6797], ["O", "1a", 0.4469, 0.4138, 0.1811], ["O", "1a", 0.4944, 0.3113, 0.4289], ["O", "1a", 0.5051, 0.6824, 0.5707], ["O", "1a", 0.5609, 0.5842, 0.8242], ["O", "1a", 0.5895, 0.7656, 0.3239], ["O", "1a", 0.6103, 0.1782, 0.1812], ["O", "1a", 0.6906, 0.1168, 0.6251], ["O", "1a", 0.7457, 0.9066, 0.9669], ["O", "1a", 0.7544, 0.4394, 0.0223], ["O", "1a", 0.8175, 0.0027, 0.3881], ["O", "1a", 0.8876, 0.5099, 0.8225], ["O", "1a", 0.913, 0.9421, 0.6812], ["O", "1a", 0.9376, 0.2627, 0.1703], ["O", "1a", 0.9885, 0.617, 0.4178], ["O", "1a", 0.9965, 0.3867, 0.5687]], "relaxed_in": "r²SCAN+U (U = 2.5 eV on Fe and 1 eV on V)", "starting_structure": "a calculated one from the Materials Project"}, "values": {"sites": {"Sb": {"isomer_shift_mm_per_s": 9.4, "quadrupole_coupling_mm_per_s": -1.0, "Vzz_1e21_V_per_m2": 2.29, "asymmetry": 0.66, "Vzz_axis": "towards a neighbouring O", "contact_hyperfine_field_T": null}}}, "ground_state": {"method": "r²SCAN+U", "program": "dft", "energy_above_hull_meV_per_atom": 31, "magnetic_order": "ferrimagnetic", "kind_of_order_is_decided_in_this_method": false}, "notes_on_the_results": {"notes": ["At Sb the calculation gives a contact hyperfine field of +0.4 T, counted as positive along the crystal's net spin moment.", "By Löwdin's projections, Sb's valence shell holds 0.93 s and 1.68 p electrons, of which the p orbital along the axis of Vzz holds 0.56 electrons, and the two across it 0.56 each on average. These counts move charge from anions to cations, so they compare only between sites with like neighbours, and to about 0.03 electron. In our tests an imbalance of under 0.2 electron followed the gradient poorly. In a few test crystals an s electron was worth about −19 mm/s of shift, and a p electron +1.", "The remaining notes are on the crystal's structure and ground state.", "The crystal's relaxation began in space group R3 with 36 atoms in the primitive cell, and didn't keep that symmetry.", "The magnetic order is undecided, since the lowest states are too close to rank with confidence.", "The electrons with a U may settle in several states, and this is the lowest that a search found in this cell."]}, "run_times": {"this_property": ["r²SCAN single point, 3 runs (36 atoms, spin-polarised): from 84 s (3×3×3 k-mesh) to 4.4 min (108 k-points) on 16 vCPUs (AMD EPYC), summing to 10 min.", "r²SCAN single point with electric field gradients (36 atoms, 108 k-points, spin-polarised): 3.9 min on 16 vCPUs (AMD EPYC).", "Together these used 3.7 vCPU-hours."]}}